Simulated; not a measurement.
{"subject": "In₂O₃ with H on 4.17% of the O sites (1.9×10²¹ cm⁻³)", "series": ["Dopants on 4.17% of the O sites of In₂O₃ (1.9×10²¹ cm⁻³)", "H on O in In₂O₃"], "host": {"name": "In₂O₃", "space_group": "Ia-3", "conventional_vectors_ang": {"a": [0.0, 0.0, -10.157], "b": [0.0, 10.157, 0.0], "c": [10.157, 0.0, 0.0]}, "about": "Its lattice was relaxed beforehand in our DFT code, with r²SCAN.", "conduction_edge_at": "Γ", "valence_edge_at": "0.19 of the way from Γ to H"}, "cell": {"about": "One neutral dopant in a periodic cell with the undoped lattice, so the dopants form an ordered array, all of them substitutional, with no pairs, clusters or compensating defects. It doesn't show whether so much can be dissolved, or how much of it would be active in a real sample. In particular, one neutral dopant can't form a negative DX centre by taking another's electron.", "formula": "In16O23H", "nearest_dopants_apart_ang": 8.8, "vectors_ang": [[-5.078, 5.078, 5.078], [5.078, -5.078, 5.078], [5.078, 5.078, -5.078]]}, "structure": {"method": "r²SCAN in VASP 6.6.1 (our patched build), on a k-mesh of 3×3×3, through Γ, with our own optimiser. PBEsol first relaxed 6 starts with no symmetry in a cell of 80 atoms: the dopant on its site, with its neighbours moved out or in, with a bond broken in either of two ways, and shaken. r²SCAN then relaxed the lowest few there, each with the symmetry that it nearly had, and the best once more with no symmetry and a bond stretched. The lowest, and up to three others that might be lower at this concentration, were then relaxed in this cell. A form with less symmetry is taken only if it's lower by about 0.03 eV. In r²SCAN, a dopant whose valence differs from the replaced atom's began with a moment, and unless one is given lost it, or was lower without it. A hybrid's own relaxation, which wasn't run, might trap a carrier that this leaves free.", "site": "O site, beside 4 In", "point_group": "1", "keeps_the_site's_symmetry": true, "dopant's_move_ang": 0.22, "bonds_ang": ["In 2.030", "In 2.155", "In 2.482", "In 2.503"], "the_replaced_atom's_bonds_ang": ["In 2.135", "In 2.183", "In 2.205", "In 2.228"], "atoms_near_the_dopant_ang": ["H 0.000 0.000 0.000", "In -0.770 1.085 1.534", "In -0.777 -1.482 -1.358", "In 1.505 -1.533 1.244", "In 1.888 0.801 -1.435", "O 0.688 -0.121 2.650", "O -1.703 2.182 -0.004", "O 0.610 -0.472 -2.669", "O 0.676 -2.720 -0.355", "O 2.862 -0.445 0.054", "O -2.087 -0.477 2.306", "O -2.170 -0.122 -2.293", "O -2.093 -2.416 0.081", "O 0.681 2.290 -2.302", "O 0.574 2.644 2.296", "O 2.915 2.305 -0.375", "In -0.738 1.074 -3.530", "O 0.227 -2.894 2.413", "In -3.297 1.406 -1.318", "In -0.745 3.639 -1.329", "In -0.739 -1.437 3.731", "In -3.639 -1.443 1.195", "In -0.755 -3.978 0.847", "O -2.183 2.284 2.765"]}, "lattice_strain": {"method": "r²SCAN in VASP 6.6.1 (our patched build): the doped cell's stress, less the undoped cell's and corrected for the plane waves' cutoff and the forces left on its atoms, over the host's stiffness. This is the strain that would free the cell, to first order, averaged over the dopant's orientations. It includes the free carriers' own effect. The bands below are at the undoped lattice, and the gap's further change is the undoped host's under this strain, in r²SCAN.", "known_error": "Against measured lattices, for 17 dopants in Si, Ge, diamond, GaAs, GaSb and two oxides, the median error in the strain over the dopants' density was 0.25 Å³, or 9%, with every sign right, which passed our check. In those oxides, Nb's in SrTiO₃ was 1% too large, and Sn's in In₂O₃ 37% too small. It has no layered host.", "mean_linear_strain_percent": 0.328, "linear_strain_over_the_dopants'_density_ang3": 1.72, "gap's_further_change_eV": -0.056}, "bands": {"method": "Each method is a self-consistent run in VASP 6.6.1 (our patched build) on the structure above, with a Gaussian smearing of 0.08 eV and no spin–orbit coupling. Our own script unfolds its orbitals by projecting them on the host's Bloch states. A doped cell's band edge is where most of the weight of the host's edge state has gone, so the dopant's own states may lie in the gap beyond it. Where the dopant splits degenerate states, an edge or valley is the mean of those that fold onto one k-point of the cell. Changes are from the same cell with no dopant, and an edge's own shift is against the mean potential at the cores of the host's atoms beyond the dopant's neighbours. A share on an atom is that of the weight within all the atoms' spheres. Carriers count as free where over half of their orbital (or 35%, if that gives a whole number of them) lies on the host's few states nearest the edge, or nearly all on its nearest dozen, and the edge itself holds some. Two filled orbitals that share one such state evenly count as one. The plane waves reach 430 eV, with the PAW files H_GW, In_d_GW and O_GW. The undoped host's Fermi surface for that many carriers comes from fine k-meshes of its primitive cell, in the same method, at 0 K, and gives the rigid bands' values. The unfolded band's shift and slope at one pair of k-points then give the values with the dopant, and those with the same carriers in a uniform background in its place. Those points lie away from the array's Bragg planes, on HSE06's surface for the nearest of 0.5, 1, 2 or 3 carriers in the cell. An ordered array also slows an orbital just by mixing in the host's states that it folds nearby, as a random alloy wouldn't. So the slope is divided by that which the same mixture of up to 14 of the nearest would have in the rigid bands. The Fermi level and the edges keep the array's repulsion between those states, except among nearly level ones, whose mean is taken. The optical mass is ne²/ε₀ωp², with ωp unscreened, so a measured plasma edge lies lower by about √ε∞. It has no enhancement by phonons. None of these functionals has the carriers' dynamical screening, which narrows a real doped crystal's gap, and only the hybrid has part of their exchange. The absorption edge is the lowest vertical transition that the carriers don't block, whether or not it's allowed, with no excitons or band tails. The band that holds no carriers is taken to shift as its edge does. Levels are from the doped cell's valence edge, and their ranges are over the k-points that were run. The dopant's own are the states with over a quarter of their weight on it, within the energies that were looked at.", "known_error": "The masses missed our check against measured plasma energies: for 10 pairs of host and dopant, HSE06's median error was 32%, and the meta-GGAs' 19 to 34%. In HSE06, Mo in In₂O₃ got no mass, and counts as a miss. P in Ge was within 1%, Sn in In₂O₃ about 10% too light, C in GaAs 45% too heavy, and Nb in SrTiO₃ 65% too light. Two labs' masses for Al in ZnO themselves differ by a factor of 1.8. The rise of the absorption edge, or of the Fermi level over the valence edge, missed our check: for 10 donors in oxides and GaN, HSE06's was always above the measured one, by a median of 0.24 eV, or 82%, and the meta-GGAs' by 0.23 to 0.29 eV. It had the right order in 39 of the 41 pairs of one lab's samples that differ by over 0.05 eV. The gap's narrowing by carriers missed our check: for Si in β-Ga₂O₃ and Zn in GaAs, HSE06 gave only about 12% of that inferred from measurements, and the meta-GGAs about 5%. In our tests on F in ZnO and Al in Si, a cutoff of 620 eV with finer grids moved the meta-GGAs' change of gap, Fermi level and mass by at most 1%. For Al in 54 atoms of Si, a finer k-mesh moved HSE06's by 3%, 1% and under 1%. The array's shape matters. For 147 dopants in two shapes of cell, scaled to one concentration, r²SCAN's change of gap differed by a median of 0.012 eV (28% of it), and for one in ten by over 0.04 eV, or more than its own size. Between two shapes of cell, for 120 donors and acceptors in r²SCAN, the dopant's effect on the Fermi level differed by a median of 0.006 eV (2% of its depth), and for one in ten by over 0.04 eV (9%). Its effect on the mass differed by under 4% of the mass for nine in ten. ", "HSE06, a screened hybrid": {"k_mesh": "2×2×2, shifted off Γ", "spin": "It was run without spin.", "outcome": "Each dopant gives 1 free electron to the host's conduction band, or 1.9×10²¹ cm⁻³.", "undoped_gap_eV": 2.587, "gap_change_eV": 0.32, "conduction_edge": {"shift_eV": 0.274, "weight_kept_percent": 87, "on_the_dopant_percent": 5.1}, "valence_edge": {"shift_eV": -0.046, "weight_kept_percent": 94, "on_the_dopant_percent": 1.0, "split_between": [{"shift_eV": -0.15, "weight_percent": 9}, {"shift_eV": -0.087, "weight_percent": 28}, {"shift_eV": -0.008, "weight_percent": 57}]}, "free_electrons": {"with_the_dopant": {"fermi_level_above_the_conduction_edge_eV": 1.283, "fermi_level_above_the_valence_edge_eV": 4.19, "absorption_edge's_rise_eV": 1.624, "optical_mass_in_electron_masses": 0.51, "unscreened_plasma_energy_eV": 2.27}, "undoped_in_a_uniform_background": {"gap_change_eV": -0.203, "fermi_level_above_the_conduction_edge_eV": 1.774, "absorption_edge's_rise_eV": 1.592, "optical_mass_in_electron_masses": 0.427, "unscreened_plasma_energy_eV": 2.48}, "undoped_with_rigid_bands": {"fermi_level_above_the_conduction_edge_eV": 1.708, "absorption_edge's_rise_eV": 1.73, "optical_mass_in_electron_masses": 0.44, "unscreened_plasma_energy_eV": 2.45, "states_at_the_fermi_level_per_eV_cm3": 2.3e+21}}, "band_at_the_fermi_surface": {"slope_over_the_undoped_band's": 0.86, "with_only_the_seven_nearest_put_down_to_the_array": 0.86, "with_the_array's_own_slowing": 0.79, "weight_kept_percent": 82, "on_the_dopant_percent": 1.0, "mostly_in_its_shell": "s", "on_the_replaced_atom_when_undoped_percent": 2.0}, "impurity_bands_in_the_gap": [{"mean_eV": 0.06, "range_eV": [0.02, 0.09], "filled_percent": 100, "on_the_dopant_percent": 10, "on_its_neighbours_percent": 7, "can_hold_electrons": 2}], "energies_looked_at_eV": [-1.1, 6.4], "notes": ["The dopant's effect on the Fermi level's depth is uncertain, as another method's note shows."]}, "r²SCAN, a meta-GGA": {"k_mesh": "5×5×5, through Γ", "spin": "It was run without spin.", "outcome": "Each dopant gives 1 free electron to the host's conduction band, or 1.9×10²¹ cm⁻³.", "undoped_gap_eV": 1.647, "gap_change_eV": 0.495, "conduction_edge": {"shift_eV": 0.446, "weight_kept_percent": 84, "on_the_dopant_percent": 5.5}, "valence_edge": {"shift_eV": -0.048, "weight_kept_percent": 94, "on_the_dopant_percent": 0.3, "split_between": [{"shift_eV": -0.101, "weight_percent": 32}, {"shift_eV": -0.011, "weight_percent": 59}]}, "free_electrons": {"with_the_dopant": {"fermi_level_above_the_conduction_edge_eV": 1.196, "fermi_level_above_the_valence_edge_eV": 3.338, "absorption_edge's_rise_eV": 1.713, "optical_mass_in_electron_masses": 0.557, "unscreened_plasma_energy_eV": 2.17}, "undoped_in_a_uniform_background": {"gap_change_eV": -0.041, "fermi_level_above_the_conduction_edge_eV": 1.702, "absorption_edge's_rise_eV": 1.682, "optical_mass_in_electron_masses": 0.462, "unscreened_plasma_energy_eV": 2.39}, "undoped_with_rigid_bands": {"fermi_level_above_the_conduction_edge_eV": 1.691, "absorption_edge's_rise_eV": 1.713, "optical_mass_in_electron_masses": 0.462, "unscreened_plasma_energy_eV": 2.39, "states_at_the_fermi_level_per_eV_cm3": 2.4e+21}, "rigid_bands'_change_with_spin_orbit_coupling": {"fermi_level's_depth_eV": -0.002, "optical_mass_percent": 0}}, "band_at_the_fermi_surface": {"slope_over_the_undoped_band's": 0.83, "with_only_the_seven_nearest_put_down_to_the_array": 0.83, "with_the_array's_own_slowing": 0.76, "weight_kept_percent": 82, "on_the_dopant_percent": 1.0, "mostly_in_its_shell": "s", "on_the_replaced_atom_when_undoped_percent": 1.9}, "notes": ["The dopant's effect on the Fermi level's depth is uncertain, as another method's note shows."]}, "TASK, a meta-GGA made for band gaps": {"k_mesh": "5×5×5, through Γ", "spin": "It was run without spin.", "outcome": "Each dopant gives 1 free electron to the host's conduction band, or 1.9×10²¹ cm⁻³.", "undoped_gap_eV": 2.665, "gap_change_eV": 0.34, "conduction_edge": {"shift_eV": 0.291, "weight_kept_percent": 90, "on_the_dopant_percent": 4.2}, "valence_edge": {"shift_eV": -0.048, "weight_kept_percent": 94, "on_the_dopant_percent": 0.3, "split_between": [{"shift_eV": -0.101, "weight_percent": 33}, {"shift_eV": -0.009, "weight_percent": 58}]}, "free_electrons": {"with_the_dopant": {"fermi_level_above_the_conduction_edge_eV": 1.188, "fermi_level_above_the_valence_edge_eV": 4.192, "absorption_edge's_rise_eV": 1.553, "optical_mass_in_electron_masses": 0.556, "unscreened_plasma_energy_eV": 2.18}, "undoped_in_a_uniform_background": {"gap_change_eV": -0.098, "fermi_level_above_the_conduction_edge_eV": 1.611, "absorption_edge's_rise_eV": 1.538, "optical_mass_in_electron_masses": 0.458, "unscreened_plasma_energy_eV": 2.4}, "undoped_with_rigid_bands": {"fermi_level_above_the_conduction_edge_eV": 1.593, "absorption_edge's_rise_eV": 1.618, "optical_mass_in_electron_masses": 0.46, "unscreened_plasma_energy_eV": 2.39, "states_at_the_fermi_level_per_eV_cm3": 2.4e+21}}, "band_at_the_fermi_surface": {"slope_over_the_undoped_band's": 0.83, "with_only_the_seven_nearest_put_down_to_the_array": 0.83, "with_the_array's_own_slowing": 0.77, "weight_kept_percent": 82, "on_the_dopant_percent": 0.9, "mostly_in_its_shell": "s", "on_the_replaced_atom_when_undoped_percent": 1.9}, "notes": ["The dopant's effect on the Fermi level's depth is uncertain. Against the uniform background it's -0.42 eV by the sampled k-points, but -0.46 eV by the two cells' own k-meshes, of a depth of 1.19 eV."]}, "LAK, a meta-GGA made for gaps and bonding": {"k_mesh": "5×5×5, through Γ", "spin": "It was run without spin.", "outcome": "Each dopant gives 1 free electron to the host's conduction band, or 1.9×10²¹ cm⁻³.", "undoped_gap_eV": 1.915, "gap_change_eV": 0.462, "conduction_edge": {"shift_eV": 0.415, "weight_kept_percent": 87, "on_the_dopant_percent": 4.9}, "valence_edge": {"shift_eV": -0.047, "weight_kept_percent": 94, "on_the_dopant_percent": 0.2, "split_between": [{"shift_eV": -0.1, "weight_percent": 33}, {"shift_eV": -0.01, "weight_percent": 58}]}, "free_electrons": {"with_the_dopant": {"fermi_level_above_the_conduction_edge_eV": 1.201, "fermi_level_above_the_valence_edge_eV": 3.578, "absorption_edge's_rise_eV": 1.683, "optical_mass_in_electron_masses": 0.555, "unscreened_plasma_energy_eV": 2.18}, "undoped_in_a_uniform_background": {"gap_change_eV": -0.014, "fermi_level_above_the_conduction_edge_eV": 1.66, "absorption_edge's_rise_eV": 1.665, "optical_mass_in_electron_masses": 0.461, "unscreened_plasma_energy_eV": 2.39}, "undoped_with_rigid_bands": {"fermi_level_above_the_conduction_edge_eV": 1.654, "absorption_edge's_rise_eV": 1.674, "optical_mass_in_electron_masses": 0.462, "unscreened_plasma_energy_eV": 2.39, "states_at_the_fermi_level_per_eV_cm3": 2.4e+21}}, "band_at_the_fermi_surface": {"slope_over_the_undoped_band's": 0.83, "with_only_the_seven_nearest_put_down_to_the_array": 0.83, "with_the_array's_own_slowing": 0.77, "weight_kept_percent": 82, "on_the_dopant_percent": 1.0, "mostly_in_its_shell": "s", "on_the_replaced_atom_when_undoped_percent": 1.9}, "notes": ["The dopant's effect on the Fermi level's depth is uncertain, as another method's note shows."]}, "agreement": "The methods agree on the number of free carriers. At the undoped lattice the gap widens in HSE06, r²SCAN, TASK and LAK. Against the rigid bands', the optical mass rises in HSE06, r²SCAN, TASK and LAK."}, "run_times": ["PBEsol relaxation of a doped cell in VASP, 6 runs (80 atoms): 478 to 993 s each on 8 vCPUs (AMD EPYC).", "r²SCAN relaxation of a doped cell in VASP, 4 runs (80 atoms): 1,314 to 6,776 s each on 32 vCPUs (AMD EPYC, Intel Xeon).", "r²SCAN relaxation of a doped cell in VASP (40 atoms): 1,114 s on 16 vCPUs (AMD EPYC).", "r²SCAN bands of the doped cell in VASP (40 atoms): 2,748 s on 32 vCPUs (AMD EPYC).", "r²SCAN stress of the doped cell in VASP (40 atoms): 1,861 s on 32 vCPUs (AMD EPYC).", "r²SCAN stress of the undoped cell in VASP (40 atoms): 1,062 s on 16 vCPUs (AMD EPYC).", "r²SCAN bands of the undoped cell in VASP (40 atoms): 1,130 s on 16 vCPUs (AMD EPYC).", "r²SCAN bands of the undoped cell with carriers in a uniform background in VASP (40 atoms): 519 s on 16 vCPUs (AMD EPYC).", "TASK bands of the doped cell in VASP (40 atoms): 2,987 s on 32 vCPUs (Intel Xeon).", "TASK bands of the undoped cell in VASP (40 atoms): 788 s on 16 vCPUs (AMD EPYC).", "TASK bands of the undoped cell with carriers in a uniform background in VASP (40 atoms): 1,267 s on 16 vCPUs (Intel Xeon).", "LAK bands of the doped cell in VASP (40 atoms): 1,840 s on 32 vCPUs (AMD EPYC).", "LAK bands of the undoped cell in VASP (40 atoms): 787 s on 16 vCPUs (AMD EPYC).", "LAK bands of the undoped cell with carriers in a uniform background in VASP (40 atoms): 1,095 s on 16 vCPUs (AMD EPYC).", "HSE06 bands of the doped cell in VASP (40 atoms): 1,916 s on 32 vCPUs (AMD EPYC).", "HSE06 bands of the undoped cell in VASP (40 atoms): 1,181 s on 32 vCPUs (AMD EPYC).", "HSE06 bands of the undoped cell with carriers in a uniform background in VASP (40 atoms): 1,150 s on 32 vCPUs (AMD EPYC)."]}